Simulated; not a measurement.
{"film": "amorphous AlN", "guest": "Cr", "charge": "+1", "method": "Plane-wave PAW DFT in our DFT code, at Γ, in fixed periodic cells with one added atom of the guest. Many starts were proposed by a learned potential, and r²SCAN found every structure here, with a cutoff of 330 eV, coarse grids and a held total spin. Energies are single points at those structures, with a free spin and the program's search for lower electronic states, in r²SCAN, r²SCAN+rVV10 and PBEsol at 570 eV, and in HSE06 and DD-PBE0 at 510 eV. (The cutoffs are smooth, and the program's warnings quote their upper ends, 10% higher.) Another method may prefer another site, spin or path than r²SCAN's. DD-PBE0 is PBE0 with 1/ε∞ of exact exchange, here 0.23. A full shell with a wide gap was tested for a magnetic state only in r²SCAN. There is no spin–orbit coupling, and no thermal or zero-point term. A cell's highest filled and lowest empty Kohn–Sham levels are given where they lie at the guest, shifted for its images, which can put them outside the gap.", "cells": "The film is modelled by 6 periodic cells, with no surface, which were chosen from 12 for a low energy and a wide gap. First the learned potential PET-MAD-S 1.6 quenched them from the melt at a median rate of about 100 K/ps, with springs to keep hot anions from pairing. r²SCAN, in an earlier build of our DFT code, then aged each by keeping whichever of over 100 local disturbances lowered it, and r²SCAN+rVV10 relaxed it to zero stress. This record uses 3 of them.", "check_against_measurements": "This film and charge haven't been checked. In the method's main check, which it missed, singly charged ions' barriers in SiO₂ and As₂Se₃ were about a quarter too low. Six looser comparisons were from 56% too low to 31% too high, and four disputed or doubtful measurements were missed by factors of 2 to 9.", "known_errors": "Cells' barriers scatter by a median 21% of their mean. A missed chain leaves a barrier too high, and a missed site too low. Searched twice as hard from another seed, 11 barriers under 2.8 eV moved by a mean of 7% (37% at worst). Higher ones are usually too high: 11 moved by a mean of 12% (39% at worst), mostly downwards. The RPA, at r²SCAN's structures, differed from 113 full shells' barriers by a mean of 4%, and VASP's r²SCAN from 14 barriers by 1%. In cells four times as large, 9 barriers at charge +1 moved by a mean of 1.4%, and 3 other saddles weren't found again. Real films have rarer and deeper traps, and other defects, than a few small cells do.", "film_alone": {"atoms_in_a_cell": {"Al": 54, "N": 54}, "density_g_per_cm3": 3.11, "r²SCAN_permittivity_at_Γ_as_a_median_of_three_cells": {"static": 9.71, "optical": 4.26}, "gap_at_Γ_eV": {"r²SCAN": 2.81, "r²SCAN+rVV10": 2.77, "PBEsol": 2.27, "HSE06": 3.54, "DD-PBE0": 4.12}}, "definitions": "A cell's barrier is the highest top on the lowest chain of hops found that takes the guest from its lowest site to a site at least 10 Å away, and counts from the lowest site. The search, in r²SCAN, pulled the guest from the low sites in many directions, ran elastic bands between some of them, converged the saddles that mattered, and relaxed to both sides of each. The other methods were run only at the first site and r²SCAN's one or two highest tops, so they can miss their own highest. It's that atom's own barrier, with no field and no other defect. The charge is the whole cell's, and the barrier has no correction for its images. The film's strain energy is that of its atoms as they stand, with the guest taken away, over the untouched film. Its lasting change compares the last site with the first, each emptied and relaxed. Two of the film's atoms count as bonded up to 0.33 Å over their covalent radii's sum, unless both are Si, Ge, B or P and they share two or more N, O or C neighbours. A bond is listed as broken or made only if their distance also changes by over 0.5 Å, and a metal's contacts with metals, Si or Ge aren't listed.", "this_charge's_mean_energy_over_the_stablest_at_mid-gap_eV": {"r²SCAN": 0.0, "HSE06": 0.17}, "mean_barrier_eV": {"r²SCAN": 2.86, "r²SCAN+rVV10": 2.86, "PBEsol": 2.59, "HSE06": 2.82, "DD-PBE0": 2.82}, "methods_spread_percent_of_r²SCAN's": 9, "methods_agree_on_the_cells'_order": true, "rates": {"about": "log₁₀ of the rate a second of such a move, from each method's mean barrier, with an assumed prefactor of 10¹³ a second, no field, and the film and the charge unchanged. An error of 0.2 eV is 1.5 powers of ten at 400 °C.", "100 °C": {"r²SCAN": -25.6, "r²SCAN+rVV10": -25.6, "PBEsol": -22.0, "HSE06": -25.1, "DD-PBE0": -25.1, "r²SCAN's_slowest_and_fastest_cells": [-36.6, -13.3]}, "400 °C": {"r²SCAN": -8.4, "r²SCAN+rVV10": -8.4, "PBEsol": -6.4, "HSE06": -8.1, "DD-PBE0": -8.1, "r²SCAN's_slowest_and_fastest_cells": [-14.5, -1.6]}}, "by_cell": {"cell 1": {"search": "15 paths that a learned potential proposed, 416 pulls and 24 bands met 128 sites and 50 converged saddles, in 14,391 force calls, of which the last 3,879 gained little or nothing.", "barrier_eV": {"r²SCAN": 1.95, "r²SCAN+rVV10": 1.95, "PBEsol": 1.84, "HSE06": 1.93, "DD-PBE0": 1.93, "r²SCAN in VASP 6.6.1": 1.98}, "r²SCAN": {"lowest_site": {"film's_bonds_changed": {"broken": {"Al–N": 2}, "made": {"Al–N": 1}}, "neighbours_Å": "N 1.98, N 2.01, N 2.08, N 2.33, Al 2.41, N 2.50", "guest's_Bader_charge_e": 1.14, "cell's_moment_μB": 3.0, "guest's_Hirshfeld_moment_μB": 3.28, "film's_strain_energy_eV": 3.8, "atoms_within_3.6_Å_of_the_guest_xyz": "N -1.70 -0.94 -0.39; N 0.89 -1.76 -0.42; N 1.73 1.02 -0.53; N -1.11 2.05 0.06; Al 0.62 2.18 0.81; N 0.29 1.01 2.26; Al 1.85 -0.76 -1.65; Al -1.02 -2.19 1.04; Al -2.51 0.73 -0.26; Al -1.07 -1.19 -2.16; N 0.47 -2.01 2.30; Al 1.37 -0.41 2.77; Al 1.91 -2.30 1.06; Al 3.17 0.77 0.66; N 2.83 -0.79 1.59; N 0.74 -0.76 -3.17; Al -1.12 2.96 -1.54; Al 1.98 2.20 -1.94; Al 0.29 -3.34 -1.12"}, "highest_top": {"distance_from_the_lowest_site_Å": 7.7, "film's_bonds_changed_since_then": {"broken": {"Al–N": 1}, "made": {"Al–N": 2}}, "neighbours_Å": "N 1.95, N 2.02, N 2.12, Al 2.29, N 2.37, Al 2.44, Al 2.66", "guest's_Bader_charge_e": 1.07, "cell's_moment_μB": 3.0, "guest's_Hirshfeld_moment_μB": 3.25, "lowest_empty_level": {"over_the_film's_valence_edge_eV": 2.43, "share_on_the_guest": 0.46}, "film's_strain_energy_eV": 3.8, "atoms_within_3.6_Å_of_the_guest_xyz": "N -1.93 0.23 -0.12; N 1.62 0.98 0.70; N 0.20 1.06 -1.82; Al 2.08 0.03 -0.95; N -0.36 -1.95 1.31; Al -1.62 -0.53 1.74; Al -1.35 1.91 -0.92; Al 0.48 -2.58 -0.43; N -0.70 -2.05 -1.79; N -0.57 0.64 2.76; Al -2.33 -1.16 -1.39; N 2.19 -1.83 -0.86; Al 1.49 0.67 2.58; Al 1.04 2.88 0.46; N -0.74 3.23 0.15"}, "hops": [{"top_eV": 1.55, "neighbours_at_the_top_Å": "N 2.05, N 2.33, N 2.60, Al 2.76, Al 3.05", "next_site_eV": 1.0, "neighbours_there_Å": "N 1.97, N 2.01, N 2.15, Al 2.45, Al 2.54, Al 2.75", "guest_moves_Å": 3.2, "film's_largest_move_Å": 1.5, "lesser_sites_passed": 3}, {"top_eV": 1.11, "neighbours_at_the_top_Å": "N 2.02, N 2.12, N 2.27, Al 2.49, Al 2.51, Al 2.62, Al 2.77", "next_site_eV": 1.32, "neighbours_there_Å": "N 2.08, N 2.15, N 2.30, N 2.31, Al 2.42, Al 2.44, Al 2.45, Al 2.57", "guest_moves_Å": 2.7, "film's_largest_move_Å": 0.7}, {"top_eV": 1.78, "neighbours_at_the_top_Å": "N 1.83, N 2.17, N 2.30, Al 2.39, Al 2.43, Al 2.54, N 2.63, Al 2.93", "next_site_eV": 1.05, "neighbours_there_Å": "N 1.78, N 2.07, Al 2.41, N 2.42, Al 2.58, N 2.60, Al 2.61", "guest_moves_Å": 1.3, "film's_largest_move_Å": 1.2, "lesser_sites_passed": 1}, {"top_eV": 1.86, "neighbours_at_the_top_Å": "N 1.87, N 2.15, N 2.23, Al 2.38, N 2.61, Al 3.20", "next_site_eV": 0.98, "neighbours_there_Å": "N 1.86, N 1.96, N 2.14, N 2.42, Al 2.46", "guest_moves_Å": 3.4, "film's_largest_move_Å": 1.3, "lesser_sites_passed": 4}, {"top_eV": 1.95, "neighbours_at_the_top_Å": "N 1.95, N 2.02, N 2.12, Al 2.29, N 2.37, Al 2.44, Al 2.66", "next_site_eV": 0.55, "neighbours_there_Å": "N 1.91, N 1.98, N 2.08, Al 2.58, Al 2.61", "guest_moves_Å": 3.5, "film's_largest_move_Å": 1.0, "lesser_sites_passed": 1}, {"top_eV": 1.82, "neighbours_at_the_top_Å": "N 1.91, N 2.02, Al 2.46, Al 2.50, N 2.51, Al 2.59, N 2.68", "next_site_eV": 1.03, "neighbours_there_Å": "N 1.99, N 2.00, N 2.14, N 2.26", "guest_moves_Å": 2.4, "film's_largest_move_Å": 1.2, "lesser_sites_passed": 1}], "film's_bonds_changed_at_the_end": {"broken": {"Al–N": 4}, "made": {"Al–N": 7}}, "lasting_change_in_the_film_eV": -0.05}}, "cell 2": {"search": "18 paths that a learned potential proposed, 460 pulls and 29 bands met 170 sites and 48 converged saddles, in 17,665 force calls, of which the last 4,859 gained little or nothing. It had gone on from a lower site that was found after it first ended.", "barrier_eV": {"r²SCAN": 2.97, "r²SCAN+rVV10": 2.98, "PBEsol": 2.81, "HSE06": 2.92, "DD-PBE0": 2.92}, "r²SCAN": {"lowest_site": {"film's_bonds_changed": {"broken": {"Al–N": 7}, "made": {"Al–N": 5}}, "neighbours_Å": "N 2.04, N 2.06, N 2.14, N 2.66, Al 2.84", "guest's_Bader_charge_e": 1.01, "cell's_moment_μB": 5.0, "guest's_Hirshfeld_moment_μB": 3.7, "highest_filled_level": {"over_the_film's_valence_edge_eV": 0.79, "share_on_the_guest": 0.65}, "film's_strain_energy_eV": 3.67, "atoms_within_3.6_Å_of_the_guest_xyz": "N -0.29 1.39 1.47; N -0.85 -1.71 0.77; N 1.52 0.81 -1.26; Al 0.14 1.83 -1.88; N -1.61 1.37 -1.62; Al 0.83 -2.32 1.14; Al -0.17 -1.41 -2.46; Al 2.41 -0.83 -1.38; Al -2.00 -0.99 2.04; Al -2.94 0.57 -0.60; N 2.38 -1.94 0.19; Al 0.75 2.83 1.24; N -2.94 0.58 1.23; Al -1.22 -3.08 -0.45; Al -2.05 2.09 1.69; N 0.30 3.34 -0.63; Al 2.28 2.46 -0.85; Al -0.41 1.10 3.31"}, "highest_top": {"distance_from_the_lowest_site_Å": 7.0, "film's_bonds_changed_since_then": {"broken": {"Al–N": 8}, "made": {"Al–N": 9}}, "neighbours_Å": "N 1.99, N 2.19, Al 2.39, Al 2.74, Al 2.91", "guest's_Bader_charge_e": 0.74, "cell's_moment_μB": 5.0, "guest's_Hirshfeld_moment_μB": 4.03, "highest_filled_level": {"over_the_film's_valence_edge_eV": 1.61, "share_on_the_guest": 0.68}, "film's_strain_energy_eV": 3.65, "atoms_within_3.6_Å_of_the_guest_xyz": "N -0.47 1.80 0.72; N -0.37 -2.05 0.68; Al 1.44 -1.60 1.04; Al -1.78 1.95 -0.53; N 1.26 0.66 -2.31; Al -0.43 0.14 -2.70; N 2.54 -1.11 -0.39; N -1.38 -1.42 -2.12; Al -2.62 -0.90 -0.89; Al -0.50 -2.74 -1.04; N 2.08 -0.27 2.11; N -3.08 0.66 -0.15; Al -1.40 1.65 2.30; Al 1.03 2.83 0.99; N -1.40 1.72 -2.39; N 2.60 2.18 0.08; Al 2.01 2.16 -1.70; Al 2.61 -0.56 -2.14"}, "hops": [{"top_eV": 1.97, "neighbours_at_the_top_Å": "N 2.07, N 2.14, N 2.24, N 2.40, Al 2.48, Al 2.50", "next_site_eV": 0.61, "neighbours_there_Å": "N 2.12, N 2.27, N 2.29, N 2.50, Al 2.66, Al 3.16", "guest_moves_Å": 2.2, "film's_largest_move_Å": 2.2, "lesser_sites_passed": 1}, {"top_eV": 1.48, "neighbours_at_the_top_Å": "N 2.21, N 2.29, N 2.31, N 2.44, Al 2.54, Al 2.69", "next_site_eV": 0.72, "neighbours_there_Å": "N 2.14, N 2.17, N 2.27, N 2.37, Al 2.58", "guest_moves_Å": 0.4, "film's_largest_move_Å": 2.0, "lesser_sites_passed": 1}, {"top_eV": 2.15, "neighbours_at_the_top_Å": "N 2.07, N 2.11, Al 2.47, N 2.59, N 2.64, Al 2.72", "next_site_eV": 1.34, "neighbours_there_Å": "N 2.13, N 2.14, N 2.23, Al 2.43, N 2.56", "guest_moves_Å": 3.4, "film's_largest_move_Å": 0.9}, {"top_eV": 2.02, "neighbours_at_the_top_Å": "N 2.12, N 2.21, N 2.33, N 2.40, Al 2.42, Al 2.47, Al 2.52, Al 2.54, Al 2.74", "next_site_eV": 0.25, "neighbours_there_Å": "N 2.03, N 2.19, N 2.25, N 2.45, Al 2.53", "guest_moves_Å": 3.5, "film's_largest_move_Å": 1.4, "lesser_sites_passed": 6}, {"top_eV": 2.97, "neighbours_at_the_top_Å": "N 1.99, N 2.19, Al 2.39, Al 2.74, Al 2.91", "next_site_eV": 1.76, "neighbours_there_Å": "N 2.00, N 2.05, N 2.09, N 2.29, N 2.31, Al 2.37", "guest_moves_Å": 2.1, "film's_largest_move_Å": 2.4, "lesser_sites_passed": 3}, {"top_eV": 2.39, "neighbours_at_the_top_Å": "N 1.94, N 1.96, N 2.13, N 2.21, Al 2.32, N 2.44", "next_site_eV": 0.88, "neighbours_there_Å": "N 2.02, N 2.11, N 2.40, Al 2.59, Al 2.63", "guest_moves_Å": 2.6, "film's_largest_move_Å": 1.4, "lesser_sites_passed": 2}], "film's_bonds_changed_at_the_end": {"broken": {"Al–N": 5}, "made": {"Al–N": 6}}, "lasting_change_in_the_film_eV": -2.71}}, "cell 3": {"search": "12 paths that a learned potential proposed, 960 pulls and 35 bands met 243 sites and 63 converged saddles, in 29,470 force calls, of which the last 5,987 gained little or nothing.", "barrier_eV": {"r²SCAN": 3.67, "r²SCAN+rVV10": 3.64, "PBEsol": 3.11, "HSE06": 3.63, "DD-PBE0": 3.6}, "r²SCAN": {"lowest_site": {"film's_bonds_changed": {"broken": {"Al–N": 3}, "made": {"Al–N": 2}}, "neighbours_Å": "N 1.95, N 1.99, N 2.02, Al 2.48, Al 3.18", "guest's_Bader_charge_e": 0.59, "cell's_moment_μB": 3.0, "guest's_Hirshfeld_moment_μB": 2.78, "highest_filled_level": {"over_the_film's_valence_edge_eV": 0.07, "share_on_the_guest": 0.64}, "lowest_empty_level": {"over_the_film's_valence_edge_eV": 1.67, "share_on_the_guest": 0.48}, "film's_strain_energy_eV": 3.28, "atoms_within_3.6_Å_of_the_guest_xyz": "N -0.81 1.68 0.55; N 1.31 -1.43 -0.44; N 0.09 0.93 -1.79; Al -1.59 -1.58 -1.07; Al 1.24 -0.51 -2.13; Al 0.19 2.56 -0.88; Al 0.27 -2.90 0.09; Al 0.13 2.36 1.94; Al -2.56 1.45 1.20; Al -2.12 -1.61 1.75; Al -1.58 0.96 -2.59; Al 2.87 -1.32 0.65; N -0.50 -2.68 1.76; N -2.46 -0.62 -2.31; N 1.87 1.81 2.26; N -3.05 -1.79 0.15; N -2.52 0.05 2.56"}, "highest_top": {"distance_from_the_lowest_site_Å": 4.3, "film's_bonds_changed_since_then": {"broken": {"Al–N": 2}, "made": {"Al–N": 2}}, "neighbours_Å": "N 1.86, N 2.02, N 2.03, Al 2.34, Al 2.40, Al 2.43", "guest's_Bader_charge_e": 0.54, "cell's_moment_μB": 3.0, "guest's_Hirshfeld_moment_μB": 2.46, "highest_filled_level": {"over_the_film's_valence_edge_eV": 1.37, "share_on_the_guest": 0.52}, "lowest_empty_level": {"over_the_film's_valence_edge_eV": 2.29, "share_on_the_guest": 0.45}, "film's_strain_energy_eV": 2.14, "atoms_within_3.6_Å_of_the_guest_xyz": "N -0.30 0.27 -1.82; N -0.63 0.81 1.74; N 0.45 -1.85 0.71; Al 1.58 0.13 -1.73; Al 0.52 -0.78 2.21; Al -1.34 -2.02 0.20; Al -2.38 0.73 0.82; Al -1.90 -0.74 -1.80; Al 0.26 2.53 1.15; Al -0.65 2.11 -1.76; N -2.77 -0.88 -0.07; N -2.15 2.00 -0.60; N 0.92 2.80 -0.63; N 3.15 0.03 -0.83; N -1.08 -2.53 -1.75; N 2.24 -0.04 2.50"}, "hops": [{"top_eV": 3.52, "top_is": "a site with next to no barrier beside it", "neighbours_at_the_top_Å": "N 2.06, N 2.09, N 2.13, N 2.18, Al 2.36, Al 2.38, Al 2.40, Al 2.46", "next_site_eV": 1.79, "neighbours_there_Å": "N 1.94, N 2.14, N 2.18, Al 2.43, Al 2.53, N 2.56, Al 2.60", "guest_moves_Å": 3.9, "film's_largest_move_Å": 1.5, "lesser_sites_passed": 1}, {"top_eV": 3.67, "neighbours_at_the_top_Å": "N 1.86, N 2.02, N 2.03, Al 2.34, Al 2.40, Al 2.43", "next_site_eV": 2.24, "neighbours_there_Å": "N 1.98, N 2.00, N 2.24, N 2.49, Al 2.61", "guest_moves_Å": 1.4, "film's_largest_move_Å": 2.1, "lesser_sites_passed": 7}, {"top_eV": 2.95, "top_is": "the highest point of a pull or a band, as no saddle converged", "neighbours_at_the_top_Å": "N 1.99, N 2.03, N 2.04, N 2.15, Al 2.44", "next_site_eV": 2.6, "neighbours_there_Å": "N 1.95, N 2.06, N 2.08, N 2.24, Al 2.36", "guest_moves_Å": 1.6, "film's_largest_move_Å": 1.1, "lesser_sites_passed": 2}, {"top_eV": 3.33, "neighbours_at_the_top_Å": "N 1.91, N 2.07, N 2.11, Al 2.31, Al 2.38, N 2.52, N 2.62", "next_site_eV": 1.64, "neighbours_there_Å": "N 1.83, N 2.04, N 2.27, Al 2.45", "guest_moves_Å": 3.1, "film's_largest_move_Å": 1.3, "lesser_sites_passed": 2}, {"top_eV": 2.26, "neighbours_at_the_top_Å": "N 1.88, N 1.94, N 2.21, Al 2.42, Al 2.60, Al 2.61", "next_site_eV": 1.94, "neighbours_there_Å": "N 1.84, N 2.00, N 2.17, Al 2.42, Al 2.44, Al 2.57", "guest_moves_Å": 0.4, "film's_largest_move_Å": 1.1}, {"top_eV": 3.21, "neighbours_at_the_top_Å": "N 1.89, N 1.94, Al 2.34, Al 2.40, Al 2.54, N 2.55, N 2.56", "next_site_eV": 2.22, "neighbours_there_Å": "N 2.02, N 2.21, N 2.23, N 2.30, Al 2.39, Al 2.47, N 2.49, Al 2.54, Al 2.57", "guest_moves_Å": 3.2, "film's_largest_move_Å": 0.9}], "film's_bonds_changed_at_the_end": {"broken": {"Al–N": 2}, "made": {"Al–N": 3}}, "lasting_change_in_the_film_eV": -0.69}}}, "doubts": ["Some of these results are doubtful; see the notes after them."], "notes_on_the_results": {"doubts": ["At the lowest site in cell 1, in r²SCAN, r²SCAN+rVV10, PBEsol and HSE06, an electron lies in the film, away from the guest.", "At the highest top in cell 1, in r²SCAN, r²SCAN+rVV10, PBEsol and HSE06, an electron lies in the film, away from the guest.", "In the single step over the highest top in cell 3, one of the film's atoms moves 1.1 Å, and the guest only 0.3 Å. That may be what frees the guest, or a lower chain may avoid it."]}, "run_times": ["further relaxations at one charge, in r²SCAN at the searches' cutoff, in our DFT code, 3 runs (109 atoms): 118 to 199 s each on one H100.", "a stretch of the search for hops, in r²SCAN at the searches' cutoff, in our DFT code, 11 runs (109 atoms): 532 to 1,863 s each on one H100.", "searches for saddles and their ends with a learned potential, and not DFT, 8 runs (109 atoms): 178 to 443 s each on one shared H100.", "saddles from proposed paths, in r²SCAN at the searches' cutoff, in our DFT code, 4 runs (109 atoms): 132 to 522 s each on one H100.", "bands that could complete a lower chain, in r²SCAN at the searches' cutoff, in our DFT code, 5 runs (109 atoms): 42 to 92 s each on one H100.", "single points in r²SCAN, with the search for lower states, in our DFT code, 13 runs (108 to 109 atoms): 44 to 749 s each on 8 vCPUs (AMD EPYC 9755).", "single points in r²SCAN, then r²SCAN+rVV10, then PBEsol, with the search for lower states, in our DFT code, 8 runs (109 atoms): 195 to 287 s each on 8 vCPUs (AMD EPYC 9755).", "single points in HSE06, then DD-PBE0, with the search for lower states, in our DFT code, 8 runs (109 atoms): 23 to 36 s each on one H100.", "relaxations of the film with the guest taken out, in r²SCAN at the searches' cutoff, in our DFT code, 4 runs (108 atoms): 91 to 354 s each on 4 vCPUs (AMD EPYC 9755)."]}